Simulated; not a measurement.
{"formula": "Pb2RuO5", "space_group": "I4mm", "property": "band gap", "method": {"name": "HSE06, without phonons or spin–orbit coupling, but for the values that name the coupling", "program": "dft", "known_error": "In our tests on 13 compounds of Ru, Rh or Os without moments, to which it gave under 2.3 eV, HSE06's gap was always wider than the measured one, by 0.35 eV on average."}, "notes": ["HSE06's band edges were sought on its k-mesh, at points where the ground state's bands lie at or near their edges, and where its own levels pointed to a narrower gap. So a place that symmetry doesn't fix is usually taken from those bands, and is only rough.", "The change that spin–orbit coupling makes to the gap is from HSE06 made self-consistent with it.", "Coordinates of k are in the reciprocal axes of the conventional cell."], "structure": {"cell": {"a": 5.739, "c": 8.485}, "sites": [["Pb", "4b", 0, 0.5, 0], ["Ru", "2a", 0, 0, 0.2175], ["O", "2a", 0, 0, 0.4171], ["O", "8c", 0.2168, 0.2168, 0.1408]], "relaxed_in": "r²SCAN+rVV10", "starting_structure": "a calculated one from the Alexandria database"}, "values": {"band_gap_eV": 2.14, "gap_type": "indirect, but nearly direct", "valence_top_at": "zone-boundary point k = (0, 0, 1)", "conduction_bottom_at": "near k = (0.2, 0, 1)", "least_direct_gap_eV": 2.17, "least_direct_gap_at": "zone-boundary point k = (0, 0, 1)", "band_gap_with_spin_orbit_eV": 2.05, "least_direct_gap_with_spin_orbit_eV": 2.07}, "ground_state": {"method": "r²SCAN+rVV10", "program": "dft", "energy_above_hull_meV_per_atom": 116, "band_gap_eV": 1.04, "band_gap_with_spin_orbit_eV": 1.0, "magnetic_order": "none"}, "notes_on_the_results": {"notes": ["At their nearest, the two edges' k-points lie 0.22 Å⁻¹ apart."]}, "run_times": {"this_property": ["HSE06 single point with band energies, 2 runs (8 atoms): 9 s (3×3×3 k-mesh, bands at 2 k-points) and 31 s (5×5×5 k-mesh, bands at 4 k-points) on 16 vCPUs (Intel Xeon).", "HSE06+SOC single point with band energies (8 atoms, 3×3×3 k-mesh, bands at 2 k-points): 37 s on 16 vCPUs (AMD EPYC).", "Together these used 21 vCPU-minutes."]}}